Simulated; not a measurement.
{"formula": "K2Pd2NpS4", "space_group": "C2/m", "property": "Bader charges", "method": {"name": "r²SCAN, with Bader's analysis of the density", "program": "our DFT code", "known_error": "In our tests on over 100 crystals, our DFT code's and VASP's mean charges of an element differed by 0.01 e in the median, and by about 0.3 e at most, in perchlorates, where our DFT code's match a calculation with all the electrons."}, "notes": ["Sites are numbered by element in the order of the structure's list, and are given only where an element's atoms differ by 0.05 e or more.", "A Bader charge is not an oxidation state: in a salt it's usually smaller, and in an alloy it also counts how the atoms share the space.", "Our own script averages the atoms' charges, and gives any maximum of the density on a bond between two like atoms of a non-metal or metalloid to those atoms.", "Electrons between the atoms, as in an electride, count as an atom's unless the density has a maximum there.", "The values leave out spin–orbit coupling.", "The remaining notes are on the crystal's structure and ground state.", "A partly filled 5f shell has several states in r²SCAN, and a calculation can end in one that is up to 0.1 eV per atom above the lowest, with another gap and another ranking of the magnetic orders. In our tests, r²SCAN's volumes for metals with moments on uranium, plutonium or americium ran from 6% too small to 15% too large.", "The ground state's moments on neptunium are the spins alone, without the orbital moments that spin–orbit coupling brings. The real moments on neptunium, and their order, may be quite different, and in many such metals they vanish.", "DFT can miss strong correlation in the 5f bands of neptunium, so the real states at the Fermi level may be quite different.", "r²SCAN can give a metal moments that are too large, or that the real one lacks, and can choose the wrong order."], "structure": {"cell": {"a": 14.73, "b": 4.046, "c": 7.523, "beta": 109.64}, "sites": [["K", "4i", 0.1311, 0, 0.5682], ["Pd", "4i", 0.309, 0, 0.9844], ["Np", "2a", 0, 0, 0], ["S", "4i", 0.1948, 0, 0.1773], ["S", "4i", 0.4852, 0, 0.2336]], "relaxed_in": "r²SCAN", "starting_structure": "a calculated one from the Alexandria database"}, "values": {"mean_charges_e": {"K": 0.82, "Pd": 0.15, "Np": 1.96, "S": -0.97}, "charges_of_unlike_sites_e": {"S1": -0.79, "S2": -1.15}, "mean_basin_volumes_Å3": {"K": 21.3, "Pd": 18.4, "Np": 19.0, "S": 28.2}}, "ground_state": {"method": "r²SCAN", "program": "our DFT code", "energy_above_hull_meV_per_atom": 70, "magnetic_order": "antiferromagnetic"}, "run_times": {"this_property": ["Our DFT code, r²SCAN single point with Bader charges (18 atoms, 240 k-points, spin-polarised): 1.7 min on 16 vCPUs (AMD EPYC)."]}}